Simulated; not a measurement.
{"material": "Ge/GaAs₀.₉₃₇₅P₀.₀₆₂₅ on Ge(110)", "family": "junctions between semiconductors of different families", "design": {"substrate": "Ge", "face": "110", "first": "Ge", "second": "GaAs0.9375P0.0625"}, "junction": "Ge/GaAs₀.₉₃₇₅P₀.₀₆₂₅ on Ge(110)", "substrate": "Ge", "face": "110", "method": "VASP. Each layer is strained to the substrate's lattice and relaxed in r²SCAN+rVV10. Its band edges are HSE06's, plus the shift that spin–orbit coupling gives the valence edge in r²SCAN. A superlattice of the two, relaxed in r²SCAN, lines them up. An alloy's conduction edge is the centre of its lowest unfolded valley. Its valence edge comes from the centre of its cell's three top levels, split again by the standard three-band formula, with its parents' calculated splitting under this strain and the cell's own strength of spin–orbit coupling.", "check_against_measurements": {"summary": "Against 14 measured junctions between families, the barrier for holes missed by 0.38 eV on average and by up to 0.75. Ten have germanium or its tin alloy as one side, six of them from one laboratory, and all ten steps came out too large in size. Only two join a III–V to a II–VI, and both came out about 0.2 eV too small. The other two, with silicon and copper chloride, came out 0.6 eV too small, and silicon-rich layers were left out of these rules after that was seen. Ten were measured on (001), where the offset depends on the interface's make-up, and all were calculated on (110). Barriers for electrons missed by 0.34 on average, their changes were no better than predicting none, and the gaps weren't scored.", "properties": {"barrier for holes": {"bar": "missed, with values 0.38 eV off on average against a bar of 0.34, though its error in a change is 0.17 where predicting no change has 0.49", "least_change_taken_as_resolved": "0.65 eV"}}, "failed": {"barrier for electrons": "an error in a change of 0.34 eV, against a bar of 0.17 and 0.33 for predicting no change"}}, "limits": "The atoms are at rest and the interfaces abrupt. Each layer is taken as coherent and uniform, whether or not it could be grown so. This method's gaps are mostly too small, by up to about 0.3 eV in cubic III–V compounds, 0.5 in cubic II–VI ones and 0.9 in ZnO, so it can close a narrow gap that is really open. Real interfaces between families mix and dope each other, which is left out. Against the centre of the top levels in cells of 256 atoms, in r²SCAN without spin–orbit coupling, an alloy's valence edge was mostly within 0.04 eV, but up to 0.12 too low in alloys of very unlike anions, whose highest, partly localised level lay up to 0.18 above it. The small cell also mixes the valleys, so the conduction edge can lie 0.3 eV above the cell's lowest level, and is then uncertain by about 0.1.", "definition": "A barrier is the step in energy that a carrier meets in passing from the first layer into the second, as the mean of the superlattice's two interfaces. For electrons it is the second layer's conduction edge less the first's, and for holes the first layer's valence edge less the second's.", "barriers_eV": {"HSE06": {"electrons": 0.032, "holes": 0.603}, "HSE06 with spin–orbit coupling": {"electrons": 0.032, "holes": 0.601}}, "alignment_as_calculated": "of type I, with both carriers in the first layer, though its smaller barrier is near enough to zero for the method's error to change the type", "first_layer": {"material": "Ge", "cell": "four atoms", "unstrained_a_by_Vegards_law_A": 5.65, "mean_strain_in_plane_percent": 0.0, "strain_along_growth_axis_percent": -0.0, "mean_tensile_stress_in_plane_GPa": -0.1, "mean_bond_lengths_A": {"Ge–Ge": 2.447}, "band_gap_eV": {"HSE06": 0.812, "HSE06 with spin–orbit coupling": 0.716}, "HSE06_valleys_above_conduction_edge_eV": {"L": [-0.0, -0.0, 0.0, 0.0], "Γ": [0.09], "Δ": [0.24, 0.24, 0.24], "X": [0.44, 0.44, 0.44]}, "r2SCAN_splitting_of_top_two_valence_bands_eV": 0.0, "structure_before_relaxing": {"cell_A": [[3.995, 0.0, 0.0], [0.0, 5.65, 0.0], [0.0, 0.0, 3.995]], "symbols": ["Ge", "Ge", "Ge", "Ge"], "positions_A": [[0.0, 0.0, 0.999], [0.0, 1.412, 2.996], [1.998, 2.825, 2.996], [1.998, 4.238, 0.999]]}, "structure_after_relaxing": {"cell_A": [[3.995, 0.0, 0.0], [0.0, 5.65, 0.0], [0.0, 0.0, 3.995]], "symbols": ["Ge", "Ge", "Ge", "Ge"], "positions_A": [[0.0, 0.0, 0.999], [0.0, 1.412, 2.996], [1.998, 2.825, 2.996], [1.998, 4.238, 0.999]]}}, "second_layer": {"material": "GaAs0.9375P0.0625", "cell": "one special quasirandom structure of 32 atoms", "unstrained_a_by_Vegards_law_A": 5.638, "mean_strain_in_plane_percent": 0.21, "strain_along_growth_axis_percent": -0.15, "mean_tensile_stress_in_plane_GPa": 0.4, "mean_bond_lengths_A": {"Ga–As": 2.448, "Ga–P": 2.385}, "band_gap_eV": {"HSE06": 1.447, "HSE06 with spin–orbit coupling": 1.35}, "HSE06_valleys_above_conduction_edge_eV": {"Γ": [0.0], "L": [0.31, 0.31, 0.34, 0.34], "Δ": [0.57, 0.57, 0.58], "X": [0.6, 0.6, 0.61]}, "splitting_of_top_two_valence_bands_from_its_parents_under_this_strain_eV": 0.016, "small_cells_own_highest_level_above_the_valence_edge_eV": 0.002, "structure_before_relaxing": {"cell_A": [[7.99, 0.0, 0.0], [0.0, 11.3, 0.0], [0.0, 0.0, 7.963]], "symbols": ["Ga", "As", "Ga", "As", "Ga", "As", "Ga", "As", "Ga", "As", "Ga", "As", "Ga", "As", "Ga", "As", "Ga", "As", "Ga", "As", "Ga", "As", "Ga", "As", "Ga", "As", "Ga", "As", "Ga", "As", "Ga", "P"], "positions_A": [[0.0, 0.0, 0.995], [0.0, 1.412, 2.986], [1.998, 2.825, 2.986], [1.998, 4.238, 0.995], [0.0, 0.0, 4.977], [0.0, 1.412, 6.968], [1.998, 2.825, 6.968], [1.998, 4.238, 4.977], [0.0, 5.65, 0.995], [0.0, 7.062, 2.986], [1.998, 8.475, 2.986], [1.998, 9.888, 0.995], [0.0, 5.65, 4.977], [0.0, 7.062, 6.968], [1.998, 8.475, 6.968], [1.998, 9.888, 4.977], [3.995, 0.0, 0.995], [3.995, 1.412, 2.986], [5.993, 2.825, 2.986], [5.993, 4.238, 0.995], [3.995, 0.0, 4.977], [3.995, 1.412, 6.968], [5.993, 2.825, 6.968], [5.993, 4.238, 4.977], [3.995, 5.65, 0.995], [3.995, 7.062, 2.986], [5.993, 8.475, 2.986], [5.993, 9.888, 0.995], [3.995, 5.65, 4.977], [3.995, 7.062, 6.968], [5.993, 8.475, 6.968], [5.993, 9.888, 4.977]]}, "structure_after_relaxing": {"cell_A": [[7.99, 0.0, 0.0], [0.0, 11.3, 0.0], [0.0, 0.0, 7.962]], "symbols": ["Ga", "As", "Ga", "As", "Ga", "As", "Ga", "As", "Ga", "As", "Ga", "As", "Ga", "As", "Ga", "As", "Ga", "As", "Ga", "As", "Ga", "As", "Ga", "As", "Ga", "As", "Ga", "As", "Ga", "As", "Ga", "P"], "positions_A": [[-0.002, -0.001, 0.995], [-0.008, 1.401, 2.994], [1.998, 2.811, 2.994], [1.998, 4.238, 0.995], [-0.047, -0.039, 4.976], [-0.008, 1.401, 6.958], [1.998, 2.811, 6.958], [1.998, 4.239, 4.976], [-0.006, 5.66, 0.995], [-0.008, 7.076, 2.993], [1.998, 8.474, 2.989], [1.998, 9.889, 0.995], [-0.0, 5.65, 4.976], [-0.008, 7.076, 6.959], [1.998, 8.474, 6.963], [1.998, 9.893, 4.976], [3.997, -0.001, 0.995], [4.003, 1.401, 2.994], [5.993, 2.822, 2.985], [5.993, 4.24, 0.995], [4.042, -0.039, 4.976], [4.003, 1.401, 6.958], [5.993, 2.822, 6.967], [5.993, 4.239, 4.976], [4.002, 5.66, 0.995], [4.003, 7.076, 2.993], [5.993, 8.51, 3.029], [5.993, 9.887, 0.995], [3.995, 5.65, 4.976], [4.003, 7.076, 6.959], [5.993, 8.51, 6.923], [5.993, 9.887, 4.976]]}}, "superlattice_before_relaxing": {"cell_A": [[7.99, 0.0, 0.0], [0.0, 11.3, 0.0], [0.0, 0.0, 31.904]], "symbols": ["Ge", "Ge", "Ge", "Ge", "Ge", "Ge", "Ge", "Ge", "Ge", "Ge", "Ge", "Ge", "Ge", "Ge", "Ge", "Ge", "Ge", "Ge", "Ge", "Ge", "Ge", "Ge", "Ge", "Ge", "Ge", "Ge", "Ge", "Ge", "Ge", "Ge", "Ge", "Ge", "Ge", "Ge", "Ge", "Ge", "Ge", "Ge", "Ge", "Ge", "Ge", "Ge", "Ge", "Ge", "Ge", "Ge", "Ge", "Ge", "Ge", "Ge", "Ge", "Ge", "Ge", "Ge", "Ge", "Ge", "Ge", "Ge", "Ge", "Ge", "Ge", "Ge", "Ge", "Ge", "Ga", "As", "Ga", "As", "Ga", "As", "Ga", "As", "Ga", "As", "Ga", "As", "Ga", "As", "Ga", "As", "Ga", "As", "Ga", "As", "Ga", "As", "Ga", "As", "Ga", "As", "Ga", "As", "Ga", "As", "Ga", "P", "Ga", "As", "Ga", "As", "Ga", "As", "Ga", "As", "Ga", "As", "Ga", "As", "Ga", "As", "Ga", "As", "Ga", "As", "Ga", "As", "Ga", "As", "Ga", "As", "Ga", "As", "Ga", "As", "Ga", "As", "Ga", "P"], "positions_A": [[7.99, 0.0, 0.999], [7.99, 1.412, 2.996], [1.998, 2.825, 2.996], [1.998, 4.238, 0.999], [7.99, 0.0, 4.994], [7.99, 1.412, 6.992], [1.998, 2.825, 6.992], [1.998, 4.238, 4.994], [7.99, 0.0, 8.989], [7.99, 1.412, 10.987], [1.998, 2.825, 10.987], [1.998, 4.238, 8.989], [7.99, 0.0, 12.984], [7.99, 1.412, 14.982], [1.998, 2.825, 14.982], [1.998, 4.238, 12.984], [7.99, 5.65, 0.999], [7.99, 7.062, 2.996], [1.998, 8.475, 2.996], [1.998, 9.888, 0.999], [7.99, 5.65, 4.994], [7.99, 7.062, 6.992], [1.998, 8.475, 6.992], [1.998, 9.888, 4.994], [7.99, 5.65, 8.989], [7.99, 7.062, 10.987], [1.998, 8.475, 10.987], [1.998, 9.888, 8.989], [7.99, 5.65, 12.984], [7.99, 7.062, 14.982], [1.998, 8.475, 14.982], [1.998, 9.888, 12.984], [3.995, 0.0, 0.999], [3.995, 1.412, 2.996], [5.993, 2.825, 2.996], [5.993, 4.238, 0.999], [3.995, 0.0, 4.994], [3.995, 1.412, 6.992], [5.993, 2.825, 6.992], [5.993, 4.238, 4.994], [3.995, 0.0, 8.989], [3.995, 1.412, 10.987], [5.993, 2.825, 10.987], [5.993, 4.238, 8.989], [3.995, 0.0, 12.984], [3.995, 1.412, 14.982], [5.993, 2.825, 14.982], [5.993, 4.238, 12.984], [3.995, 5.65, 0.999], [3.995, 7.062, 2.996], [5.993, 8.475, 2.996], [5.993, 9.888, 0.999], [3.995, 5.65, 4.994], [3.995, 7.062, 6.992], [5.993, 8.475, 6.992], [5.993, 9.888, 4.994], [3.995, 5.65, 8.989], [3.995, 7.062, 10.987], [5.993, 8.475, 10.987], [5.993, 9.888, 8.989], [3.995, 5.65, 12.984], [3.995, 7.062, 14.982], [5.993, 8.475, 14.982], [5.993, 9.888, 12.984], [7.988, 11.299, 16.976], [7.983, 1.401, 18.974], [1.998, 2.811, 18.974], [1.998, 4.238, 16.976], [7.944, 11.261, 20.957], [7.983, 1.401, 22.939], [1.998, 2.811, 22.939], [1.998, 4.239, 20.957], [7.984, 5.66, 16.976], [7.982, 7.076, 18.973], [1.998, 8.474, 18.97], [1.998, 9.889, 16.976], [7.99, 5.65, 20.957], [7.982, 7.076, 22.94], [1.998, 8.474, 22.944], [1.998, 9.893, 20.957], [3.997, 11.299, 16.976], [4.003, 1.401, 18.974], [5.993, 2.822, 18.966], [5.993, 4.24, 16.976], [4.042, 11.261, 20.957], [4.003, 1.401, 22.939], [5.993, 2.822, 22.947], [5.993, 4.239, 20.957], [4.002, 5.66, 16.976], [4.003, 7.076, 18.973], [5.993, 8.51, 19.01], [5.993, 9.887, 16.976], [3.995, 5.65, 20.957], [4.003, 7.076, 22.94], [5.993, 8.51, 22.903], [5.993, 9.887, 20.957], [7.988, 11.299, 24.937], [7.983, 1.401, 26.936], [1.998, 2.811, 26.936], [1.998, 4.238, 24.937], [7.944, 11.261, 28.918], [7.983, 1.401, 30.9], [1.998, 2.811, 30.9], [1.998, 4.239, 28.918], [7.984, 5.66, 24.937], [7.982, 7.076, 26.935], [1.998, 8.474, 26.931], [1.998, 9.889, 24.937], [7.99, 5.65, 28.918], [7.982, 7.076, 30.901], [1.998, 8.474, 30.905], [1.998, 9.893, 28.918], [3.997, 11.299, 24.937], [4.003, 1.401, 26.936], [5.993, 2.822, 26.927], [5.993, 4.24, 24.937], [4.042, 11.261, 28.918], [4.003, 1.401, 30.9], [5.993, 2.822, 30.909], [5.993, 4.239, 28.918], [4.002, 5.66, 24.937], [4.003, 7.076, 26.935], [5.993, 8.51, 26.971], [5.993, 9.887, 24.937], [3.995, 5.65, 28.918], [4.003, 7.076, 30.901], [5.993, 8.51, 30.865], [5.993, 9.887, 28.918]]}, "superlattice_after_relaxing": {"cell_A": [[7.99, 0.0, 0.0], [0.0, 11.3, 0.0], [0.0, 0.0, 31.904]], "symbols": ["Ge", "Ge", "Ge", "Ge", "Ge", "Ge", "Ge", "Ge", "Ge", "Ge", "Ge", "Ge", "Ge", "Ge", "Ge", "Ge", "Ge", "Ge", "Ge", "Ge", "Ge", "Ge", "Ge", "Ge", "Ge", "Ge", "Ge", "Ge", "Ge", "Ge", "Ge", "Ge", "Ge", "Ge", "Ge", "Ge", "Ge", "Ge", "Ge", "Ge", "Ge", "Ge", "Ge", "Ge", "Ge", "Ge", "Ge", "Ge", "Ge", "Ge", "Ge", "Ge", "Ge", "Ge", "Ge", "Ge", "Ge", "Ge", "Ge", "Ge", "Ge", "Ge", "Ge", "Ge", "Ga", "As", "Ga", "As", "Ga", "As", "Ga", "As", "Ga", "As", "Ga", "As", "Ga", "As", "Ga", "As", "Ga", "As", "Ga", "As", "Ga", "As", "Ga", "As", "Ga", "As", "Ga", "As", "Ga", "As", "Ga", "P", "Ga", "As", "Ga", "As", "Ga", "As", "Ga", "As", "Ga", "As", "Ga", "As", "Ga", "As", "Ga", "As", "Ga", "As", "Ga", "As", "Ga", "As", "Ga", "As", "Ga", "As", "Ga", "As", "Ga", "As", "Ga", "P"], "positions_A": [[7.99, 0.024, 1.034], [7.992, 1.504, 2.986], [1.998, 2.92, 2.995], [1.998, 4.266, 0.955], [7.991, 0.076, 4.979], [7.99, 1.486, 6.98], [1.998, 2.899, 6.993], [1.998, 4.314, 4.998], [7.99, 0.075, 8.978], [7.99, 1.487, 10.975], [1.998, 2.901, 10.994], [1.998, 4.312, 8.992], [7.991, 0.089, 12.977], [7.992, 1.443, 15.008], [1.998, 2.856, 14.954], [1.998, 4.326, 12.991], [7.987, 5.68, 1.021], [7.992, 7.147, 2.984], [1.998, 8.561, 3.001], [1.998, 9.916, 0.973], [7.99, 5.726, 4.981], [7.99, 7.138, 6.98], [1.998, 8.55, 6.994], [1.998, 9.963, 4.999], [7.99, 5.726, 8.978], [7.99, 7.139, 10.975], [1.998, 8.552, 10.993], [1.998, 9.962, 8.992], [7.99, 5.738, 12.975], [7.992, 7.087, 15.01], [1.998, 8.499, 14.948], [1.998, 9.975, 12.99], [3.996, 0.024, 1.034], [3.994, 1.504, 2.986], [5.993, 2.915, 3.001], [5.993, 4.267, 0.97], [3.995, 0.076, 4.979], [3.996, 1.486, 6.98], [5.993, 2.9, 6.995], [5.993, 4.313, 5.0], [3.995, 0.075, 8.978], [3.996, 1.487, 10.975], [5.993, 2.901, 10.992], [5.993, 4.312, 8.992], [3.995, 0.088, 12.977], [3.994, 1.443, 15.008], [5.993, 2.85, 14.947], [5.993, 4.325, 12.989], [3.998, 5.68, 1.021], [3.994, 7.147, 2.984], [5.993, 8.558, 2.985], [5.993, 9.917, 0.954], [3.996, 5.726, 4.981], [3.995, 7.138, 6.98], [5.993, 8.552, 6.99], [5.993, 9.962, 4.988], [3.996, 5.726, 8.978], [3.995, 7.139, 10.975], [5.993, 8.553, 10.997], [5.993, 9.962, 8.992], [3.996, 5.738, 12.975], [3.993, 7.087, 15.01], [5.993, 8.495, 14.962], [5.993, 9.974, 13.0], [7.99, 11.277, 16.948], [7.982, 1.316, 18.992], [1.998, 2.72, 18.982], [1.998, 4.195, 17.014], [7.943, 11.187, 20.972], [7.983, 1.329, 22.951], [1.998, 2.738, 22.94], [1.998, 4.163, 20.956], [7.987, 5.632, 16.96], [7.98, 6.996, 18.994], [1.998, 8.388, 18.974], [1.998, 9.846, 16.996], [7.991, 5.575, 20.971], [7.983, 7.002, 22.952], [1.998, 8.401, 22.943], [1.998, 9.819, 20.955], [3.996, 11.277, 16.948], [4.004, 1.316, 18.992], [5.993, 2.734, 18.968], [5.993, 4.196, 16.998], [4.042, 11.187, 20.972], [4.003, 1.329, 22.951], [5.993, 2.75, 22.947], [5.993, 4.164, 20.954], [3.998, 5.632, 16.96], [4.005, 6.996, 18.994], [5.993, 8.43, 19.028], [5.993, 9.848, 17.014], [3.995, 5.575, 20.971], [4.002, 7.002, 22.952], [5.993, 8.433, 22.904], [5.993, 9.814, 20.966], [7.988, 11.225, 24.946], [7.983, 1.329, 26.944], [1.998, 2.737, 26.927], [1.998, 4.164, 24.933], [7.943, 11.175, 28.917], [7.982, 1.356, 30.881], [1.998, 2.783, 30.925], [1.998, 4.156, 28.905], [7.985, 5.586, 24.947], [7.983, 7.002, 26.943], [1.998, 8.399, 26.924], [1.998, 9.816, 24.934], [7.99, 5.564, 28.92], [7.981, 7.037, 30.879], [1.998, 8.451, 30.935], [1.998, 9.81, 28.906], [3.998, 11.225, 24.946], [4.002, 1.329, 26.944], [5.993, 2.748, 26.919], [5.993, 4.168, 24.934], [4.042, 11.175, 28.917], [4.004, 1.356, 30.881], [5.993, 2.797, 30.939], [5.993, 4.155, 28.907], [4.001, 5.586, 24.947], [4.003, 7.002, 26.943], [5.993, 8.434, 26.956], [5.993, 9.814, 24.931], [3.996, 5.564, 28.92], [4.004, 7.037, 30.879], [5.993, 8.496, 30.876], [5.993, 9.807, 28.891]]}, "run_times": ["r²SCAN+rVV10 relaxation of a strained layer in VASP, 2 runs (4 to 32 atoms): 65 to 1,000 s each on 16 vCPUs (AMD EPYC, Intel Xeon).", "r²SCAN and HSE06 levels of a strained layer in VASP, 2 runs (4 to 32 atoms): 246 to 1,422 s each on 16 vCPUs (AMD EPYC, Intel Xeon).", "r²SCAN levels of a strained layer, without and with spin–orbit coupling, in VASP, 2 runs (4 to 32 atoms): 62 to 669 s each on 16 vCPUs (AMD EPYC, Intel Xeon).", "r²SCAN relaxation of the superlattice in VASP (128 atoms): 1,834 s on 60 vCPUs (AMD EPYC)."]}